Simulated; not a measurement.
{"series": "Ions by the loss of I from GeCl₄₋ₙIₙ, in the gas", "what_changes": "the number of Cl ligands that I replaces, n", "about": "These values are gathered from the members' own records, and the series may have further members that aren't given here. A pair of members is compared in the methods that have both. The methods disagree on it if two put it in opposite orders, each by more than any stated margin, and it's otherwise too close to tell if one is within that margin. Signs are counted likewise. A percentage is null where the mean size is within the margin. Agreement between methods doesn't show that they're right.", "quantities": [{"quantity": "the threshold at 0 K of dissociative attachment, with the electron on what is lost, in eV", "methods_and_checks": ["A threshold is the least energy that an electron has to bring for the parts at rest, with no barrier or resonance calculated, and a negative one means that the step gives out energy. Single points in PySCF, in a triple-zeta basis with diffuse functions (quadruple zeta for CCSD(T)), on ωB97X-D3(BJ) structures, with a shared spin–orbit shift and, unless the value is vertical, zero-point energy. A member may never have been made. Each ion has the lowest form that any start reached. Other isomers weren't searched for, and may lie lower. Thresholds of attachment aren't checked against measurements."], "members": [{"member": "e⁻ + GeCl3I → GeCl3 + I⁻", "ωB97M-V": -0.5, "PBE0-D3(BJ)": -0.45, "r²SCAN-D4": -0.57, "B2GP-PLYP-D3(BJ)": -0.35, "CCSD(T)": -0.4}, {"member": "e⁻ + GeCl2I2 → GeCl2I + I⁻", "ωB97M-V": -0.6, "PBE0-D3(BJ)": -0.55, "r²SCAN-D4": -0.68, "B2GP-PLYP-D3(BJ)": -0.44, "CCSD(T)": -0.51}, {"member": "e⁻ + GeClI3 → GeClI2 + I⁻", "ωB97M-V": -0.67, "PBE0-D3(BJ)": -0.62, "r²SCAN-D4": -0.76, "B2GP-PLYP-D3(BJ)": -0.52, "CCSD(T)": -0.6}, {"member": "e⁻ + GeI4 → GeI3 + I⁻", "ωB97M-V": -0.72, "PBE0-D3(BJ)": -0.69, "r²SCAN-D4": -0.84, "B2GP-PLYP-D3(BJ)": -0.58, "CCSD(T)": -0.68}], "agreement": {"margin": 0.05, "all methods": {"on_each_member's_sign": {"agree": 4, "disagree": 0}, "on_each_pair's_order": {"agree": 5, "disagree": 0, "too_close_to_tell": 1}}, "PBE0-D3(BJ) against ωB97M-V": {"on_each_member's_sign": {"agree": 4, "disagree": 0}, "on_each_pair's_order": {"agree": 5, "disagree": 0, "too_close_to_tell": 1}, "mean_difference": 0.045, "mean_absolute_difference_as_percent_of_the_mean_size": 7.2, "mean_absolute_difference_in_changes_between_members_as_percent_of_their_mean_size": 8.2}, "r²SCAN-D4 against ωB97M-V": {"on_each_member's_sign": {"agree": 4, "disagree": 0}, "on_each_pair's_order": {"agree": 5, "disagree": 0, "too_close_to_tell": 1}, "mean_difference": -0.09, "mean_absolute_difference_as_percent_of_the_mean_size": 14.5, "mean_absolute_difference_in_changes_between_members_as_percent_of_their_mean_size": 21.9}, "B2GP-PLYP-D3(BJ) against ωB97M-V": {"on_each_member's_sign": {"agree": 4, "disagree": 0}, "on_each_pair's_order": {"agree": 5, "disagree": 0, "too_close_to_tell": 1}, "mean_difference": 0.15, "mean_absolute_difference_as_percent_of_the_mean_size": 24.1, "mean_absolute_difference_in_changes_between_members_as_percent_of_their_mean_size": 8.2}, "CCSD(T) against ωB97M-V": {"on_each_member's_sign": {"agree": 4, "disagree": 0}, "on_each_pair's_order": {"agree": 5, "disagree": 0, "too_close_to_tell": 1}, "mean_difference": 0.075, "mean_absolute_difference_as_percent_of_the_mean_size": 12.0, "mean_absolute_difference_in_changes_between_members_as_percent_of_their_mean_size": 27.4}}}, {"quantity": "the threshold at 0 K of dissociative ionisation, in eV", "methods_and_checks": ["A threshold is the least energy that an electron has to bring for the parts at rest, with no barrier or resonance calculated, and a negative one means that the step gives out energy. Single points in PySCF, in a triple-zeta basis with diffuse functions (quadruple zeta for CCSD(T)), on ωB97X-D3(BJ) structures, with a shared spin–orbit shift and, unless the value is vertical, zero-point energy. A member may never have been made. Each ion has the lowest form that any start reached. Other isomers weren't searched for, and may lie lower. The check that follows covers only the members that are marked as within it. On 16 measured thresholds of dissociative ionisation (of halomethanes, three hydrides and three carbonyls), ωB97M-V is off by a mean of 0.25 eV (2.1%), which passes the limit of 3% that was set beforehand, as do its trends."], "members": [{"member": "e⁻ + GeCl3I → GeCl3⁺ + I + 2 e⁻", "ωB97M-V": 10.91, "PBE0-D3(BJ)": 11.04, "r²SCAN-D4": 11.03, "B2GP-PLYP-D3(BJ)": 11.03, "CCSD(T)": 10.98}, {"member": "e⁻ + GeCl2I2 → GeCl2I⁺ + I + 2 e⁻", "ωB97M-V": 10.48, "PBE0-D3(BJ)": 10.6, "r²SCAN-D4": 10.56, "B2GP-PLYP-D3(BJ)": 10.56, "CCSD(T)": 10.51}, {"member": "e⁻ + GeClI3 → GeClI2⁺ + I + 2 e⁻", "ωB97M-V": 10.14, "PBE0-D3(BJ)": 10.23, "r²SCAN-D4": 10.17, "B2GP-PLYP-D3(BJ)": 10.18, "CCSD(T)": 10.12}, {"member": "e⁻ + GeI4 → GeI3⁺ + I + 2 e⁻", "ωB97M-V": 9.85, "PBE0-D3(BJ)": 9.91, "r²SCAN-D4": 9.83, "B2GP-PLYP-D3(BJ)": 9.85, "CCSD(T)": 9.8}], "agreement": {"margin": 0.05, "all methods": {"on_each_member's_sign": {"agree": 4, "disagree": 0}, "on_each_pair's_order": {"agree": 6, "disagree": 0}}, "PBE0-D3(BJ) against ωB97M-V": {"on_each_member's_sign": {"agree": 4, "disagree": 0}, "on_each_pair's_order": {"agree": 6, "disagree": 0}, "mean_difference": 0.1, "mean_absolute_difference_as_percent_of_the_mean_size": 1.0, "mean_absolute_difference_in_changes_between_members_as_percent_of_their_mean_size": 6.8}, "r²SCAN-D4 against ωB97M-V": {"on_each_member's_sign": {"agree": 4, "disagree": 0}, "on_each_pair's_order": {"agree": 6, "disagree": 0}, "mean_difference": 0.0525, "mean_absolute_difference_as_percent_of_the_mean_size": 0.6, "mean_absolute_difference_in_changes_between_members_as_percent_of_their_mean_size": 13.4}, "B2GP-PLYP-D3(BJ) against ωB97M-V": {"on_each_member's_sign": {"agree": 4, "disagree": 0}, "on_each_pair's_order": {"agree": 6, "disagree": 0}, "mean_difference": 0.06, "mean_absolute_difference_as_percent_of_the_mean_size": 0.6, "mean_absolute_difference_in_changes_between_members_as_percent_of_their_mean_size": 11.4}, "CCSD(T) against ωB97M-V": {"on_each_member's_sign": {"agree": 4, "disagree": 0}, "on_each_pair's_order": {"agree": 6, "disagree": 0}, "mean_difference": 0.0075, "mean_absolute_difference_as_percent_of_the_mean_size": 0.4, "mean_absolute_difference_in_changes_between_members_as_percent_of_their_mean_size": 11.6}}}, {"quantity": "the threshold at 0 K of dissociative attachment, with the electron on what remains, in eV", "methods_and_checks": ["A threshold is the least energy that an electron has to bring for the parts at rest, with no barrier or resonance calculated, and a negative one means that the step gives out energy. Single points in PySCF, in a triple-zeta basis with diffuse functions (quadruple zeta for CCSD(T)), on ωB97X-D3(BJ) structures, with a shared spin–orbit shift and, unless the value is vertical, zero-point energy. A member may never have been made. Each ion has the lowest form that any start reached. Other isomers weren't searched for, and may lie lower. Thresholds of attachment aren't checked against measurements."], "members": [{"member": "e⁻ + GeCl3I → GeCl3⁻ + I", "ωB97M-V": -1.45, "PBE0-D3(BJ)": -1.22, "r²SCAN-D4": -1.28, "B2GP-PLYP-D3(BJ)": -1.24, "CCSD(T)": -1.31}, {"member": "e⁻ + GeCl2I2 → GeCl2I⁻ + I", "ωB97M-V": -1.52, "PBE0-D3(BJ)": -1.3, "r²SCAN-D4": -1.36, "B2GP-PLYP-D3(BJ)": -1.3, "CCSD(T)": -1.39}, {"member": "e⁻ + GeClI3 → GeClI2⁻ + I", "ωB97M-V": -1.57, "PBE0-D3(BJ)": -1.35, "r²SCAN-D4": -1.42, "B2GP-PLYP-D3(BJ)": -1.33, "CCSD(T)": -1.45}, {"member": "e⁻ + GeI4 → GeI3⁻ + I", "ωB97M-V": -1.61, "PBE0-D3(BJ)": -1.39, "r²SCAN-D4": -1.47, "B2GP-PLYP-D3(BJ)": -1.36, "CCSD(T)": -1.51}], "agreement": {"margin": 0.05, "all methods": {"on_each_member's_sign": {"agree": 4, "disagree": 0}, "on_each_pair's_order": {"agree": 4, "disagree": 0, "too_close_to_tell": 2}}, "PBE0-D3(BJ) against ωB97M-V": {"on_each_member's_sign": {"agree": 4, "disagree": 0}, "on_each_pair's_order": {"agree": 4, "disagree": 0, "too_close_to_tell": 2}, "mean_difference": 0.223, "mean_absolute_difference_as_percent_of_the_mean_size": 14.5, "mean_absolute_difference_in_changes_between_members_as_percent_of_their_mean_size": 5.7}, "r²SCAN-D4 against ωB97M-V": {"on_each_member's_sign": {"agree": 4, "disagree": 0}, "on_each_pair's_order": {"agree": 4, "disagree": 0, "too_close_to_tell": 2}, "mean_difference": 0.155, "mean_absolute_difference_as_percent_of_the_mean_size": 10.1, "mean_absolute_difference_in_changes_between_members_as_percent_of_their_mean_size": 18.9}, "B2GP-PLYP-D3(BJ) against ωB97M-V": {"on_each_member's_sign": {"agree": 4, "disagree": 0}, "on_each_pair's_order": {"agree": 4, "disagree": 0, "too_close_to_tell": 2}, "mean_difference": 0.23, "mean_absolute_difference_as_percent_of_the_mean_size": 15.0, "mean_absolute_difference_in_changes_between_members_as_percent_of_their_mean_size": 26.4}, "CCSD(T) against ωB97M-V": {"on_each_member's_sign": {"agree": 4, "disagree": 0}, "on_each_pair's_order": {"agree": 4, "disagree": 0, "too_close_to_tell": 2}, "mean_difference": 0.123, "mean_absolute_difference_as_percent_of_the_mean_size": 8.0, "mean_absolute_difference_in_changes_between_members_as_percent_of_their_mean_size": 24.5}}}]}